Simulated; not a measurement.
{"formula": "Sr2LaRuO6", "space_group": "C2/m", "property": "Mössbauer parameters", "of": {"nucleus": "99Ru"}, "method": {"name": "r²SCAN", "program": "dft", "known_error": "In our tests its isomer shifts missed 11 measured ones by 0.06 mm/s on average, of a range of 1.9."}, "notes": ["The parameters are for atoms at rest. Velocities are for the γ ray of 89.4 keV. The coupling is eQVzz, for the excited level's tabulated quadrupole moment Q of +231 mb (Stone, IAEA, INDC(NDS)-0833, 2021).", "The hyperfine field rests on the calculated magnetic order, leaves out its orbital and dipolar parts, which can be as large, and isn't given as a value. In our tests on two oxides, with parallel spins, it was 0.9 and 2.9 times the measured one.", "The isomer shift is against Ru metal, from the density at the nucleus by a straight line that is fitted to the measured shifts of 11 sites. Four of those are complex ions, which we calculated in salts of our own choice. We haven't compared this nucleus's calculated couplings with measured ones.", "The gradients are those of the magnetic state, whose order, uneven filling of the orbitals or slight distortion can give a site a gradient or an asymmetry that the structure's symmetry forbids.", "The gradient at Ru depends on how its open d shell is filled, which spin–orbit coupling, left out here, can change. In our tests on four salts of Fe with nearly degenerate d orbitals, the splittings were mostly 1.6 to 3 times too large.", "The remaining notes are on the crystal's structure and ground state.", "r²SCAN can choose the wrong magnetic order, or give one to a crystal that really has none."], "caution": "The crystal's structure or ground state is in some doubt; see the notes after the results.", "values": {"sites": {"Ru": {"isomer_shift_mm_per_s": 0.07, "quadrupole_coupling_mm_per_s": -0.04, "Vzz_1e21_V_per_m2": -0.57, "asymmetry": 0.71, "Vzz_axis": "at 46° to its shortest bond (to O)", "contact_hyperfine_field_T": null}}}, "structure": {"cell": {"a": 10.075, "b": 5.885, "c": 5.99, "beta": 123.88}, "sites": [["Sr", "4i", 0.2434, 0, 0.7245], ["La", "2a", 0, 0, 0], ["Ru", "2d", 0, 0.5, 0.5], ["O", "4i", 0.2786, 0, 0.1803], ["O", "8j", 0.0572, 0.2672, 0.3345]], "relaxed_in": "r²SCAN", "starting_structure": "a guess, made by putting other elements into a structure that a learned potential had relaxed, and scaling its cell"}, "ground_state": {"method": "r²SCAN", "program": "dft", "energy_above_hull_meV_per_atom": 36, "magnetic_order": "antiferromagnetic"}, "notes_on_the_results": {"notes": ["At Ru the calculation gives a contact hyperfine field of size 50.6 T.", "By Löwdin's projections, Ru's d orbitals hold 5.92 electrons, and dxy + dx²−y² − (dxz + dyz)/2 − dz² is +0.01, with z along the axis of Vzz. These counts move charge from anions to cations, so they compare only between sites with like neighbours, and to about 0.03 electron. A positive imbalance makes Vzz more positive, but uneven p orbitals, which aren't counted, often outweigh it.", "The remaining notes are on the crystal's structure and ground state.", "Another structure of this formula, one built by analogy with a form of Sr₂GdRuO₆, in space group P2_1/c, lies 11 meV per atom below the crystal.", "Without a U, the gap in r²SCAN of a compound with moments on an open d shell can be several times too narrow.", "The ground state leaves out spin–orbit coupling, which is strong on Ru, and can change or remove the moments, and with them the order and any gap."]}, "run_times": {"this_property": ["r²SCAN single point with electric field gradients (20 atoms, 140 k-points, spin-polarised): 44 s on 16 vCPUs (AMD EPYC).", "r²SCAN single point (20 atoms, 140 k-points, spin-polarised): 55 s on 16 vCPUs (AMD EPYC).", "Together these used 26 vCPU-minutes."]}}